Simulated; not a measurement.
{"formula": "GdSbTe3", "space_group": "R3m", "property": "Mössbauer parameters", "of": {"nucleus": "121Sb"}, "method": {"name": "r²SCAN+rVV10", "program": "dft", "known_error": "In our tests its isomer shifts missed 16 measured ones by 0.5 mm/s on average, and its quadrupole couplings missed 83 measured ones of various elements, three of them Sb's, by 10% in the median."}, "notes": ["The parameters are for atoms at rest. Velocities are for the γ ray of 37.13 keV. The coupling is eQVzz, for the ground level's tabulated quadrupole moment Q of −543 mb (Stone, IAEA, INDC(NDS)-0833, 2021).", "The hyperfine field rests on the calculated magnetic order, leaves out its orbital and dipolar parts, and isn't given as a value. At Sb in Pd₂MnSb it was 15% too large (Phys. Rev. C 13, OSTI 7362589).", "The isomer shift is against InSb, from the density at the nucleus by a straight line that is fitted to the measured shifts of 16 sites. In our tests that line put InSb itself at +0.47 mm/s, and not at zero. How well it ranks similar crystals hasn't been tested.", "Spin–orbit coupling is left out, which can move the gradients at and beside Gd, Sb and Te. In our tests it moved some heavy elements' by next to nothing, and Bi's in Bi₂Se₃ by over half.", "The gradients are those of the magnetic state, whose order, uneven filling of the orbitals or slight distortion can give a site a gradient or an asymmetry that the structure's symmetry forbids.", "The remaining notes are on the crystal's structure and ground state.", "Without spin–orbit coupling, a narrow gap in r²SCAN+rVV10 of a compound of Sb, Te, Hg or Tl can be too wide as well as too narrow.", "With spin–orbit coupling a gap in r²SCAN+rVV10 is usually too narrow, so it needn't be nearer the real one than the gap without.", "r²SCAN+rVV10 can choose the wrong magnetic order, or give one to a crystal that really has none."], "caution": "The crystal's structure or ground state is in some doubt; see the notes after the results.", "structure": {"cell": {"a": 4.332, "c": 31.125}, "sites": [["Gd", "3a", 0, 0, 0], ["Sb", "3a", 0, 0, 0.2027], ["Te", "3a", 0, 0, 0.3872], ["Te", "3a", 0, 0, 0.6035], ["Te", "3a", 0, 0, 0.8172]], "relaxed_in": "r²SCAN+rVV10", "starting_structure": "a calculated one, made by putting other elements into a structure from the Materials Project or the Crystallography Open Database and relaxing it with the learned potential PET-OMat"}, "values": {"sites": {"Sb": {"isomer_shift_mm_per_s": -6.31, "quadrupole_coupling_mm_per_s": 0.56, "Vzz_1e21_V_per_m2": -1.28, "asymmetry": 0.02, "Vzz_axis": "along c", "contact_hyperfine_field_T": null}}}, "ground_state": {"method": "r²SCAN+rVV10", "program": "dft", "energy_above_hull_meV_per_atom": 36, "magnetic_order": "antiferromagnetic", "kind_of_order_is_decided_in_this_method": false}, "notes_on_the_results": {"notes": ["At Sb the calculation gives a contact hyperfine field of size 0.1 T.", "By Löwdin's projections, Sb's valence shell holds 1.94 s and 2.71 p electrons, of which the p orbital along the axis of Vzz holds 0.91 electrons, and the two across it 0.90 each on average. These counts move charge from anions to cations, so they compare only between sites with like neighbours, and to about 0.03 electron. In our tests an imbalance of under 0.2 electron followed the gradient poorly. In a few test crystals an s electron was worth about −19 mm/s of shift, and a p electron +1.", "The remaining notes are on the crystal's structure and ground state.", "The magnetic order is undecided, since the lowest states are too close to rank with confidence.", "The ground state's band edges weren't searched for again with spin–orbit coupling, so its gap with that may be too wide."]}, "run_times": {"this_property": ["r²SCAN+rVV10 single point with electric field gradients (20 atoms, 128 k-points, spin-polarised): 4.0 min on 16 vCPUs (Intel Xeon).", "r²SCAN+rVV10 single point (20 atoms, 128 k-points, spin-polarised): 3.9 min on 16 vCPUs (AMD EPYC).", "Together these used 2.1 vCPU-hours."]}}